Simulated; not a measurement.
{"fragment": "Mo((CH3)3CN)2(N(CH3)2)2", "formula": "MoC12H30N4", "covered_by": "C2H5*, 6 in the cell, or 3.4 a nm²", "face": "Mo(110)", "about": "Part of a network of reactions for the thermal atomic layer deposition of Mo on itself. The slab was cut from the crystal at rev-vdW-DF2's lattice (a = 3.149 Å), and is 6.7 Å thick, with its lowest 50% of atoms held. In rev-vdW-DF2's tests of this slab with Cl, CO and an adatom, a finer k-mesh than the energies' moved an energy of adsorption by up to 0.03 eV (1.5%), a wider cell (where the site was the same) by 0.02 eV (0.8%), and more held layers by 0.02 eV (0.9%), where the percentages are of those energies' mean size. ", "method": "Plane-wave PAW DFT in our DFT code. rev-vdW-DF2 made the structures and vibrations, from starts that learned potentials proposed, and r²SCAN+rVV10, optB88-vdW and RPBE are single points on those structures. optB88-vdW is close kin to rev-vdW-DF2, so their agreement shows little. RPBE has no dispersion, so it binds large fragments too weakly, to the slab and to each other. A star marks what is adsorbed. Energies are electronic, with no zero-point energy unless they say so. PET-MAD ran with D3 dispersion. The slab is Mo100, with its lowest 50 atoms held, in a cell of 1.75 nm² by 25 Å, with a dipole correction. Its k-mesh is 2×2 shifted for structures and 3×3 for energies, which are extrapolated from a Gaussian smearing of 0.2 eV. Each energy had a search for lower electronic states. rev-vdW-DF2's also tested for a magnet, and the other methods have spin only where it found one. In a bond or a structure the slab's atoms are marked (s) and the layer's (l), and z is from the slab's highest atom under the layer alone. Atoms count as bonded within 1.22 times the sum of their covalent radii plus 0.1 Å, and hollows of different stacking aren't told apart. Wavenumbers are with the slab held still, so by the reduced mass the stretch of a bond to one of its atoms is too low, by up to about half where that atom is much the lighter. The layer is held still too, so the stretch of a heavy atom's bond to one of its light atoms can be several times too low. The layer's copies are spectators, and whatever the equation names is added to them. Every structure has that same count, which stay whole on the slab but are arranged anew, and its energy is taken against the layer alone, as its own search arranged it, which needn't be the lowest way. What is added can squeeze the spectators into the rest of a small cell, which can cost more than on a wide face at this coverage. Only a metal atom that is added, bare or in a complex, may bond to spectators, and not if one of its ligands is their like. Any other bond to one counts as another species, and so as another step. Whether such a layer would form, or last at a process's temperature, isn't tested here.", "the_layer_alone_in_rev-vdW-DF2": {"copies_by_their_bonds": {"C to 1 Mo; C to 3 Mo; H to 1 Mo": 3, "C to 1 Mo; C to 3 Mo; H to 1 Mo (×2)": 2, "C to 1 Mo; C to 3 Mo; H to 1 Mo (×3)": 1}}, "known_errors": ["Against 9 binding energies of H, O and small molecules on Ru, Rh and Ir, derived from measurements, the mean absolute error was 0.33 eV (29% of the mean size) in rev-vdW-DF2, 0.49 (43%) in r²SCAN+rVV10, 0.33 (29%) in optB88-vdW and 0.29 (25%) in RPBE. In rev-vdW-DF2, all of them were too strong. RPBE's error is mostly that of NH₃ and two alkanes, which it binds too weakly or not at all. In rev-vdW-DF2, 7 differences between them of over 0.2 eV (0.61 on average) were 25% off, and 100% had the right sign. So rev-vdW-DF2 missed our pass mark (0.2 eV and 25%, with differences under 50% off and 85% right in sign). Trends between faces are barely tested. No measured case had a halogen, a precursor or a large ligand, or was on Mo or a compound.", "In all 26 whole reactions that were checked against tabulated enthalpies (of metal halides, carbonyls and RuO₄), all four methods put the way from the gaseous precursor to the film too far uphill, by a mean 1.6 to 1.9 eV a molecule (47% to 57% of the mean size). Their spread doesn't show this error, and how it's shared among the steps is unknown.", "That check is of clean faces. Among spectators only two values were checked, water's binding among O on Ru and CO's barrier to burning among O on Rh (with 0.44 of a layer, against the measured 0.5), and the mean absolute error was 0.18 eV (20% of the mean size) in rev-vdW-DF2, 0.33 (37%) in r²SCAN+rVV10, 0.18 (21%) in optB88-vdW and 0.27 (30%) in RPBE. These are too few for a pass.", "A lower arrangement may exist. A fragment that is no step's reactant has seldom had such a start.", "Of 161 random states and tops on covered faces, a search twice as long from another seed found one lower by over 0.1 eV for 29 (18%), by 1.12 eV at most, and only a higher one for 25. It found one for 1 of the 2 that had none.", "In 14 random cases with no spin in the narrower cells, VASP's r²SCAN+rVV10 gave the saddles' heights over their two ends within 0.008 eV of this program's on average (1.0% of their mean size), and 0.04 eV at worst."], "search": "The learned potential PET-MAD relaxed 56 starts, and then 32 changes to the lowest. The starts brought the free molecule down onto the layer or into a hole in it, or took its poses from the clean face, so a lower form may lie behind a barrier. Some were set aside, as it broke up (4 starts). Another learned potential relaxed the lowest again. DFT relaxed 3 of the proposed structures.", "reaction": "Mo((CH3)3CN)2(N(CH3)2)2(g) → Mo((CH3)3CN)2(N(CH3)2)2*", "its_energy_eV": {"covered": {"rev-vdW-DF2": -2.28, "r²SCAN+rVV10": -2.85, "optB88-vdW": -2.59, "RPBE": 2.95, "range": "5.80 eV, 217% of their mean size (0.57 eV without RPBE)", "signs": "differ, but only by RPBE's"}, "clean": {"rev-vdW-DF2": -4.68, "r²SCAN+rVV10": -5.28, "optB88-vdW": -4.69, "RPBE": -0.43}}, "rise_from_the_clean_face_eV": {"rev-vdW-DF2": 2.4, "r²SCAN+rVV10": 2.43, "optB88-vdW": 2.1, "RPBE": 3.38, "range": "1.28 eV, 50% of their mean size (0.33 eV without RPBE)", "signs": "agree"}, "entrance": "PET-MAD pressed the molecule through the layer onto the slab and lifted it off in several ways, and DFT relaxed only the highest point of the lowest one or two, with the height of its centre held and springs that keep its bonds from stretching far, which can raise it. A point whose layer then moved by over 0.8 Å is passed over, so the easiest way in may be lower. It lay 4.7 Å from the slab, and at -0.28 eV against the free molecule in rev-vdW-DF2. So no clear barrier over the gas was seen, but the potential may hide one further in.", "in_rev-vdW-DF2": {"bonded": "Mo to 4 Mo; N to 1 Mo (×4); C to 1 Mo", "bonded_on_the_clean_face": "Mo to 4 Mo; N to 1 Mo (×4)", "bonds_to_the_slab_Å": {"Mo1–Mo(s)": [2.66, 2.67, 2.79, 2.86], "N15–Mo(s)": [2.01], "N29–Mo(s)": [1.99], "N34–Mo(s)": [2.26], "C35–Mo(s)": [2.64], "N43–Mo(s)": [2.22]}, "own_bonds_Å": {"C2–C6": 1.56, "C6–C7": 1.54, "C6–C11": 1.54, "Mo1–N15": 2.06, "C6–N15": 1.5, "C16–C20": 1.55, "C20–C21": 1.54, "C20–C25": 1.54, "Mo1–N29": 2.07, "C20–N29": 1.49, "Mo1–N34": 2.16, "C30–N34": 1.46, "N34–C35": 1.45, "Mo1–N43": 2.16, "C39–N43": 1.45, "N43–C44": 1.46}, "bader_charge_e": -1.64, "bader_charges_e": {"Mo1": 1.19, "C2": 0.0, "C6": 0.35, "C7": 0.01, "C11": 0.02, "N15": -1.13, "C16": 0.01, "C20": 0.35, "C21": 0.01, "C25": 0.01, "N29": -1.12, "C30": 0.32, "N34": -1.11, "C35": 0.25, "C39": 0.29, "N43": -1.1, "C44": 0.28}, "work_function_eV": {"the_layer_alone": 3.22, "with_it": 2.96}, "wavenumbers_cm-1": "59 79 87 96 98 115 124 138 145 165 182 197 200 203 212 215 224 230 235 241 255 257 260 274 283 286 292 308 322 332 337 337 346 354 378 380 403 416 418 425 438 490 502 511 522 527 533 537 554 762 772 882 884 888 890 893 910 915 941 949 960 997 998 1001 1003 1013 1022 1055 1056 1103 1110 1129 1136 1138 1142 1166 1168 1182 1187 1190 1193 1310 1325 1328 1331 1333 1351 1352 1358 1371 1379 1390 1399 1402 1408 1410 1416 1420 1427 1429 1430 1435 1437 1440 1447 1449 1453 1456 1458 1471 1473 2732 2824 2829 2836 2840 2845 2862 2864 2879 2903 2919 2925 2933 2935 2940 2960 2967 2980 2988 2991 2994 2994 3000 3013 3020 3023 3049 3052 3060 3139", "to_the_nearest_spectators_Å": ["H33–H(l) 1.83", "H41–H(l) 1.87", "H4–H(l) 1.89"], "structure_Å": "Mo1 0.00 0.00 2.08; C2 -1.87 3.23 3.98; H3 -2.72 3.66 4.53; H4 -1.77 3.78 3.03; H5 -0.97 3.40 4.58; C6 -2.12 1.72 3.70; C7 -1.44 0.91 4.82; H8 -1.68 -0.16 4.75; H9 -1.76 1.26 5.81; H10 -0.34 1.02 4.77; C11 -3.65 1.53 3.82; H12 -3.96 0.49 3.70; H13 -4.16 2.15 3.07; H14 -3.97 1.87 4.82; N15 -1.60 1.27 2.37; C16 3.86 -1.49 3.37; H17 4.06 -0.45 3.62; H18 4.28 -1.72 2.36; H19 4.40 -2.12 4.09; C20 2.35 -1.83 3.39; C21 2.28 -3.37 3.43; H22 1.29 -3.76 3.70; H23 3.00 -3.76 4.17; H24 2.57 -3.77 2.44; C25 1.73 -1.26 4.67; H26 2.24 -1.66 5.57; H27 0.66 -1.52 4.74; H28 1.83 -0.16 4.69; N29 1.63 -1.27 2.21; C30 1.08 2.72 3.08; H31 1.15 2.41 4.14; H32 0.07 3.04 2.85; H33 1.77 3.57 2.95; N34 1.44 1.61 2.20; C35 2.85 1.38 2.38; H36 3.15 1.38 3.45; H37 3.44 2.21 1.92; H38 3.16 0.41 1.96; C39 -0.81 -2.97 2.59; H40 0.19 -3.12 2.16; H41 -1.47 -3.79 2.27; H42 -0.72 -3.02 3.70; N43 -1.35 -1.69 2.15; C44 -2.70 -1.57 2.69; H45 -2.71 -1.59 3.80; H46 -3.16 -0.63 2.34; H47 -3.34 -2.42 2.36; Mo(s) -1.85 1.37 0.38; Mo(s) -1.06 -1.28 -0.01; Mo(s) 0.87 1.44 0.02; Mo(s) 1.67 -1.25 0.22; Mo(s) 3.58 1.28 -0.15; H(l) 3.02 4.25 1.81; H(l) -3.21 -4.26 1.78; H(l) -3.30 3.97 1.94"}, "run_times": ["a search for a fragment's layers with the learned potential PET-MAD (233 atoms): 8,988 s on 16 vCPUs (AMD EPYC).", "anneals by molecular dynamics, and relaxations with a learned potential, and not DFT (142 atoms): 58 s on one shared H100.", "relaxations with a learned potential, and not DFT, 2 runs (142 to 189 atoms): 1 to 2 s each on one shared H100.", "rev-vdW-DF2 relaxation of a slab in our DFT code, 8 runs (142 to 189 atoms): 191 to 999 s each on 16 vCPUs (AMD EPYC, Intel Xeon).", "rev-vdW-DF2 single point on a slab in our DFT code, with a search for lower electronic states, 3 runs (142 atoms): 86 to 806 s each on 16 vCPUs (AMD EPYC, Intel Xeon).", "a search for a fragment's poses with the learned potential PET-MAD (147 atoms): 1,526 s on 16 vCPUs (AMD EPYC).", "a search for a fragment's poses among spectators with the learned potential PET-MAD (189 atoms): 2,797 s on 16 vCPUs (AMD EPYC).", "r²SCAN+rVV10 single point on a slab in our DFT code, with a search for lower electronic states, 4 runs (142 to 189 atoms): 381 to 778 s each on 16 vCPUs (AMD EPYC, Intel Xeon).", "optB88-vdW single point on a slab in our DFT code, with a search for lower electronic states, 4 runs (142 to 189 atoms): 124 to 327 s each on 16 vCPUs (AMD EPYC, Intel Xeon).", "RPBE single point on a slab in our DFT code, with a search for lower electronic states, 4 runs (142 to 189 atoms): 85 to 465 s each on 16 vCPUs (AMD EPYC, Intel Xeon).", "a run of our DFT code that needed more memory, 3 runs (142 to 189 atoms): 218 to 558 s each on 16 vCPUs (AMD EPYC, Intel Xeon).", "rev-vdW-DF2 single point on a slab in our DFT code, with a search for lower electronic states, 3 runs (142 to 189 atoms): 278 to 517 s each on 32 vCPUs (AMD EPYC).", "rev-vdW-DF2 force constants of an adsorbate by finite differences in our DFT code, 8 runs (189 atoms): 1,435 to 4,974 s each on 16 vCPUs (AMD EPYC, Intel Xeon).", "rev-vdW-DF2 relaxation with a molecule's height held in our DFT code, with the learned potential PET-MAD choosing the steps (189 atoms): 1,114 s on 16 vCPUs (Intel Xeon)."]}